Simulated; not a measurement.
{"film": "amorphous In–Ga oxide (In:Ga = 1:2)", "defect": "none", "method": "Plane-wave PAW DFT in VASP 6.6.1, with the potentials In_d, Ga_d_GW, Zn, O and H, at 450 eV, in a periodic amorphous cell of about 72 metal atoms, made self-consistent at the one k-point (¼, ¼, ¼). Each run begins with a rough one in PBEsol, which in a charged cell gives a BRMIX warning, as it starts from neutral atoms. Every run is a single point at a structure that r²SCAN relaxed in our DFT code, in a cell that a learned potential had quenched. The O K edge is the absorption of X-rays by one O's 1s electron, in the dipole approximation, as the mean of three polarisations. The cell is made self-consistent, without spin, with a whole 1s electron or half of one taken from that O and from the cell, in the meta-GGA r²SCAN or LAK. With that density held, the empty levels are found at four special k-points. A line's energy is its level, plus the cost in total energy of the whole hole in the same functional, plus one constant for each method, which puts crystalline ZnO's highest peak at 537.6 eV, the median of seven published spectra, which span 1.1 eV. Lines are Gaussians, 1 eV wide at half height, and there are no vibrations or excitations of a second electron. Everything is for 528 to 548 eV. The edge is where the cross-section first reaches 0.25 Mb, the mean energy is weighted by it, and a peak is a maximum that stands out by 3% of the highest. An initial-state shift is the depth of r²SCAN's 1s level with no hole, less the mean in the perfect cell. The O were drawn at random. In, Ga and Zn count as bonded to O within 2.65, 2.35 and 2.5 Å, and to H within 2.45, 2.2 and 2.25, and H to O within 1.3.", "film's_making": "The film is modelled by 8 cubic, periodic and stoichiometric cells of 180 atoms, with no surface and no hydrogen of their own. A learned potential cooled each from a melt, at 10 K/ps from 1,900 to 700 K, at no pressure. r²SCAN relaxed the cells to zero pressure, though a cube keeps a shear stress of about 1 GPa, and aged them: it put a vacancy (neutral, and +2) or a proton at each O, or a hydride beside each metal atom, relaxed, undid that and relaxed again, and kept any form that was over 0.04 eV lower with no O–O or metal–metal bond. A wider search can still find lower ones. A sputtered or ALD film isn't made so, and its structure may differ.", "known_errors": "At three sites in r²SCAN with a whole hole, a 3×3×3 mesh in place of the four k-points changed the cross-section by 1% on average, and moved the edge and peaks by at most 0.1 eV, though a faint peak can come or go. No larger cell was tried, and no second code has repeated a spectrum.", "lab_check": "Six measured peaks of crystalline β-Ga₂O₃, In₂O₃ and Mg(OH)₂ were compared with our nearest ones. On the scale that we had fixed beforehand, from the highest peaks of ZnO and MgO, r²SCAN's with a whole hole were 1.0 eV off on average, or 30% of the peaks' spacing, which misses our bar of 15%. That matched different peaks of MgO, so after seeing the spectra we set the scale here on ZnO alone. On it the miss is 0.5 eV (15%) with a whole hole in either functional, which is no fresh test. Half a hole does as well on the oxides, but gives no separate first peak in the hydroxide. The heights weren't checked, and we found no measured spectrum of a film like these or of a defect.", "series": "O K edges: perfect cells of amorphous In–Ga oxide (In:Ga = 1:2)", "cell": {"name": "cell 6", "atoms": "In24 Ga48 O108", "side_Å": 13.07, "film's_density_g/cm³": 5.82}, "atoms": [{"O": "atom 174", "neighbours_(and_how_many_O_each_metal_has)": "Ga at 1.81 Å (4 O), Ga at 1.88 Å (5 O), In at 2.14 Å (6 O)", "initial-state_shift_in_r²SCAN_eV": -0.36, "cross-section_in_Mb_at_every_0.5_eV_from_528_eV": {"r²SCAN, whole hole": "0.00 0.00 0.00 0.00 0.00 0.00 0.01 0.04 0.11 0.26 0.49 0.80 1.18 1.19 0.85 0.63 0.63 0.65 0.59 0.61 0.69 0.75 0.77 0.78 0.75 0.68 0.63 0.58 0.47 0.37 0.32 0.32 0.34 0.40 0.43 0.44 0.42 0.42 0.45 0.46 0.44"}, "peaks_in_eV_(and_Mb)": {"r²SCAN, whole hole": "534.2 (1.25), 536.4 (0.65), 539.5 (0.78)", "r²SCAN, half a hole": "534.4 (1.16), 536.3 (0.78), 539.7 (0.90), 545.1 (0.53)", "LAK, whole hole": "534.2 (1.23), 539.4 (0.75)"}, "edge_eV": {"r²SCAN, whole hole": 532.46, "r²SCAN, half a hole": 532.51, "LAK, whole hole": 532.43}, "mean_energy_eV": {"r²SCAN, whole hole": 539.08, "r²SCAN, half a hole": 539.4, "LAK, whole hole": 539.05}}, {"O": "atom 136", "neighbours_(and_how_many_O_each_metal_has)": "Ga at 1.81 Å (4 O), Ga at 1.87 Å (4 O), In at 2.20 Å (6 O)", "initial-state_shift_in_r²SCAN_eV": 0.09, "cross-section_in_Mb_at_every_0.5_eV_from_528_eV": {"r²SCAN, whole hole": "0.00 0.00 0.00 0.00 0.00 0.00 0.02 0.06 0.13 0.26 0.49 0.86 1.08 1.07 1.02 1.03 1.08 0.97 0.81 0.70 0.58 0.56 0.59 0.54 0.51 0.53 0.52 0.49 0.46 0.44 0.39 0.32 0.27 0.23 0.25 0.29 0.29 0.28 0.30 0.31 0.33"}, "peaks_in_eV_(and_Mb)": {"r²SCAN, whole hole": "534.1 (1.09), 535.9 (1.08), 538.9 (0.59)", "r²SCAN, half a hole": "536.1 (1.37)", "LAK, whole hole": "534.1 (1.08), 535.9 (1.10), 538.8 (0.58)"}, "edge_eV": {"r²SCAN, whole hole": 532.48, "r²SCAN, half a hole": 532.67, "LAK, whole hole": 532.45}, "mean_energy_eV": {"r²SCAN, whole hole": 538.36, "r²SCAN, half a hole": 538.79, "LAK, whole hole": 538.29}}, {"O": "atom 135", "neighbours_(and_how_many_O_each_metal_has)": "Ga at 1.85 Å (4 O), Ga at 1.92 Å (4 O), Ga at 1.94 Å (5 O)", "initial-state_shift_in_r²SCAN_eV": 0.27, "cross-section_in_Mb_at_every_0.5_eV_from_528_eV": {"r²SCAN, whole hole": "0.00 0.00 0.00 0.00 0.00 0.00 0.00 0.01 0.05 0.17 0.39 0.73 1.03 1.05 0.90 0.73 0.65 0.73 0.85 1.04 1.15 0.93 0.75 0.68 0.60 0.54 0.52 0.57 0.61 0.50 0.39 0.40 0.43 0.40 0.37 0.35 0.32 0.30 0.32 0.38 0.43"}, "peaks_in_eV_(and_Mb)": {"r²SCAN, whole hole": "534.2 (1.08), 537.9 (1.16), 541.9 (0.61), 543.9 (0.43)", "r²SCAN, half a hole": "535.0 (0.95), 538.2 (1.23), 541.8 (0.82)", "LAK, whole hole": "534.2 (1.04), 537.9 (1.10), 542.0 (0.60), 544.0 (0.42)"}, "edge_eV": {"r²SCAN, whole hole": 532.72, "r²SCAN, half a hole": 532.69, "LAK, whole hole": 532.66}, "mean_energy_eV": {"r²SCAN, whole hole": 538.99, "r²SCAN, half a hole": 539.46, "LAK, whole hole": 539.0}}, {"O": "atom 169", "neighbours_(and_how_many_O_each_metal_has)": "Ga at 1.84 Å (4 O), Ga at 1.87 Å (5 O), Ga at 1.89 Å (6 O)", "initial-state_shift_in_r²SCAN_eV": -0.58, "cross-section_in_Mb_at_every_0.5_eV_from_528_eV": {"r²SCAN, whole hole": "0.00 0.00 0.00 0.00 0.00 0.00 0.01 0.04 0.09 0.18 0.32 0.58 1.08 1.47 1.16 0.69 0.55 0.52 0.47 0.44 0.48 0.49 0.48 0.51 0.63 0.78 0.87 0.97 1.01 0.84 0.68 0.63 0.58 0.56 0.52 0.46 0.40 0.34 0.32 0.34 0.36"}, "peaks_in_eV_(and_Mb)": {"r²SCAN, whole hole": "534.5 (1.47), 541.8 (1.02)", "r²SCAN, half a hole": "534.8 (1.35), 541.9 (1.19)", "LAK, whole hole": "534.4 (1.40), 541.9 (0.98)"}, "edge_eV": {"r²SCAN, whole hole": 532.77, "r²SCAN, half a hole": 533.0, "LAK, whole hole": 532.72}, "mean_energy_eV": {"r²SCAN, whole hole": 539.54, "r²SCAN, half a hole": 540.0, "LAK, whole hole": 539.51}}, {"O": "atom 97", "neighbours_(and_how_many_O_each_metal_has)": "Ga at 1.83 Å (4 O), Ga at 1.93 Å (4 O), Ga at 1.94 Å (5 O)", "initial-state_shift_in_r²SCAN_eV": 0.61, "cross-section_in_Mb_at_every_0.5_eV_from_528_eV": {"r²SCAN, whole hole": "0.00 0.00 0.00 0.00 0.00 0.00 0.00 0.01 0.04 0.12 0.25 0.54 1.02 1.27 1.26 1.22 1.03 0.86 0.78 0.82 0.92 0.85 0.68 0.61 0.58 0.53 0.48 0.49 0.46 0.41 0.37 0.32 0.29 0.29 0.30 0.32 0.33 0.32 0.28 0.26 0.29"}, "peaks_in_eV_(and_Mb)": {"r²SCAN, whole hole": "534.6 (1.27), 538.1 (0.93), 546.1 (0.33)", "r²SCAN, half a hole": "535.7 (1.33), 538.2 (1.09)", "LAK, whole hole": "535.1 (1.24), 538.0 (0.91), 546.0 (0.32)"}, "edge_eV": {"r²SCAN, whole hole": 532.99, "r²SCAN, half a hole": 533.18, "LAK, whole hole": 532.96}, "mean_energy_eV": {"r²SCAN, whole hole": 538.56, "r²SCAN, half a hole": 539.04, "LAK, whole hole": 538.52}}, {"O": "atom 110", "neighbours_(and_how_many_O_each_metal_has)": "Ga at 1.82 Å (4 O), In at 2.12 Å (6 O), In at 2.15 Å (6 O)", "initial-state_shift_in_r²SCAN_eV": -0.61, "cross-section_in_Mb_at_every_0.5_eV_from_528_eV": {"r²SCAN, whole hole": "0.00 0.00 0.00 0.00 0.00 0.02 0.08 0.18 0.32 0.52 0.80 1.06 0.98 0.63 0.51 0.55 0.57 0.60 0.71 0.88 0.89 0.81 0.73 0.63 0.54 0.55 0.63 0.61 0.47 0.41 0.44 0.46 0.44 0.41 0.39 0.39 0.37 0.37 0.39 0.39 0.37"}, "peaks_in_eV_(and_Mb)": {"r²SCAN, whole hole": "533.6 (1.08), 537.8 (0.91), 541.2 (0.64), 543.5 (0.46)", "r²SCAN, half a hole": "533.8 (1.04), 537.9 (1.01), 540.8 (0.83), 543.3 (0.57), 547.0 (0.49)", "LAK, whole hole": "533.6 (1.05), 537.7 (0.90), 541.2 (0.63), 543.4 (0.46)"}, "edge_eV": {"r²SCAN, whole hole": 531.76, "r²SCAN, half a hole": 531.76, "LAK, whole hole": 531.77}, "mean_energy_eV": {"r²SCAN, whole hole": 538.82, "r²SCAN, half a hole": 539.15, "LAK, whole hole": 538.82}}, {"O": "atom 105", "neighbours_(and_how_many_O_each_metal_has)": "Ga at 1.80 Å (4 O), Ga at 1.85 Å (4 O), In at 2.39 Å (6 O)", "initial-state_shift_in_r²SCAN_eV": 0.16, "cross-section_in_Mb_at_every_0.5_eV_from_528_eV": {"r²SCAN, whole hole": "0.00 0.00 0.00 0.00 0.00 0.00 0.02 0.07 0.17 0.32 0.50 0.74 1.11 1.40 1.23 0.93 0.82 0.74 0.69 0.67 0.62 0.62 0.55 0.50 0.45 0.40 0.48 0.60 0.58 0.46 0.35 0.28 0.26 0.28 0.33 0.34 0.31 0.28 0.28 0.29 0.30"}, "peaks_in_eV_(and_Mb)": {"r²SCAN, whole hole": "534.5 (1.40), 541.7 (0.61), 545.3 (0.35)", "r²SCAN, half a hole": "534.7 (1.37), 538.2 (0.85), 541.5 (0.78), 545.0 (0.40)", "LAK, whole hole": "534.5 (1.41), 541.8 (0.58), 545.3 (0.34)"}, "edge_eV": {"r²SCAN, whole hole": 532.28, "r²SCAN, half a hole": 532.5, "LAK, whole hole": 532.22}, "mean_energy_eV": {"r²SCAN, whole hole": 538.36, "r²SCAN, half a hole": 538.72, "LAK, whole hole": 538.3}}, {"O": "atom 80", "neighbours_(and_how_many_O_each_metal_has)": "Ga at 1.82 Å (4 O), In at 2.06 Å (5 O), In at 2.12 Å (6 O)", "initial-state_shift_in_r²SCAN_eV": -0.13, "cross-section_in_Mb_at_every_0.5_eV_from_528_eV": {"r²SCAN, whole hole": "0.00 0.00 0.00 0.00 0.00 0.00 0.01 0.05 0.18 0.38 0.59 0.75 0.83 0.86 0.92 0.94 0.87 0.85 0.88 0.83 0.77 0.78 0.79 0.72 0.61 0.55 0.49 0.43 0.37 0.34 0.34 0.33 0.30 0.29 0.31 0.29 0.26 0.25 0.27 0.29 0.30"}, "peaks_in_eV_(and_Mb)": {"r²SCAN, whole hole": "535.3 (0.95), 536.9 (0.88)", "r²SCAN, half a hole": "535.4 (1.03), 538.6 (1.08)", "LAK, whole hole": "535.1 (1.00)"}, "edge_eV": {"r²SCAN, whole hole": 532.19, "r²SCAN, half a hole": 532.12, "LAK, whole hole": 532.19}, "mean_energy_eV": {"r²SCAN, whole hole": 538.44, "r²SCAN, half a hole": 538.79, "LAK, whole hole": 538.43}}], "mean_spectrum_of_those_atoms": {"cross-section_in_Mb_at_every_0.5_eV_from_528_eV": {"r²SCAN, whole hole": "0.00 0.00 0.00 0.00 0.00 0.00 0.02 0.06 0.14 0.28 0.48 0.76 1.04 1.12 0.98 0.84 0.77 0.74 0.72 0.75 0.76 0.72 0.67 0.62 0.59 0.57 0.58 0.59 0.55 0.47 0.41 0.38 0.37 0.36 0.36 0.36 0.34 0.32 0.33 0.34 0.35", "r²SCAN, half a hole": "0.00 0.00 0.00 0.00 0.00 0.01 0.04 0.08 0.15 0.25 0.38 0.59 0.80 0.96 1.01 0.99 0.95 0.90 0.85 0.85 0.90 0.91 0.85 0.79 0.74 0.72 0.73 0.75 0.70 0.60 0.53 0.49 0.46 0.45 0.45 0.42 0.39 0.38 0.39 0.39 0.41", "LAK, whole hole": "0.00 0.00 0.00 0.00 0.00 0.01 0.02 0.07 0.14 0.28 0.48 0.76 1.03 1.09 0.96 0.83 0.76 0.71 0.70 0.72 0.73 0.68 0.63 0.59 0.56 0.54 0.55 0.56 0.54 0.47 0.40 0.38 0.36 0.35 0.35 0.35 0.33 0.31 0.32 0.34 0.35"}, "peaks_in_eV_(and_Mb)": {"r²SCAN, whole hole": "534.4 (1.12), 537.9 (0.77)", "r²SCAN, half a hole": "535.0 (1.01), 538.3 (0.92)", "LAK, whole hole": "534.3 (1.10), 537.8 (0.74)"}, "edge_eV": {"r²SCAN, whole hole": 532.42, "r²SCAN, half a hole": 532.5, "LAK, whole hole": 532.4}, "mean_energy_eV": {"r²SCAN, whole hole": 538.78, "r²SCAN, half a hole": 539.18, "LAK, whole hole": 538.75}}, "run_times": ["r²SCAN ground state, with core levels and field gradients, in VASP (180 atoms): 742 s on 16 vCPUs (Intel Xeon).", "r²SCAN single point with a core hole, and its absorption at that density, in VASP, 8 runs (180 atoms): 2,163 to 2,840 s each on 16 vCPUs (AMD EPYC, Intel Xeon).", "r²SCAN single point with half a core hole, and its absorption at that density, in VASP, 8 runs (180 atoms): 1,645 to 3,772 s each on 16 vCPUs (AMD EPYC, Intel Xeon).", "LAK single point with a core hole, and its absorption at that density, in VASP, 8 runs (180 atoms): 2,206 to 4,923 s each on 16 vCPUs (AMD EPYC, Intel Xeon).", "LAK ground state, with core levels and field gradients, in VASP (180 atoms): 842 s on 16 vCPUs (Intel Xeon)."]}